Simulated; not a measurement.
{"material": "amorphous SiO₂/largely crystalline HfO₂ with an oxide layer of 50% La and 50% Sr", "family": "dipole layers between amorphous silica and largely crystalline hafnia", "design": {"dopant": "La", "codopant": "Sr", "share": 50}, "added_cations_1e14_per_cm2": {"La": 3.63, "Sr": 3.63}, "method": "Learned potentials made this structure. NEP89 quenched the two films, and PET-MAD relaxed them, and then, with every mass set to 25 u, melted the middle of the stack at 5000 K, held it at 3200 K for 4.5 ps, cooled it to 1400 K in 9 ps and then to 100 K, and relaxed it. r²SCAN at 500 eV (PAW, Γ point, dipole correction) then relaxed it for up to 12 steps, towards 0.12 eV/Å. Atoms tagged 0 stayed where the potentials put them, and those tagged 2 moved as one body. The undoped stacks' and crystalline oxides' values were calculated beforehand in the DFT code, with the same PAW files. A threshold shift is the vacuum step of a blank, which is the same stack with a layer of HfO₂, less this stack's.", "check_against_measurements": "This method missed its check: for six elements, differences between mean shifts were 0.32 V off, where 0.25 was allowed and predicting no change gives 0.44. That supports a large change's direction, and not its size. The other quantities are unchecked. Measured with Sr alone, in other stacks: the most negative of five caps of unknown dose (Kirsch et al., Applied Physics Letters, 2008), whose shifts were 0.25 to 0.6 V in size (Sivasubramani et al., VLSI Symposium 2007).", "limits": "There is no silicon channel, gate metal or fixed charge, and the layer was put at the interface by hand. The potentials have no explicit long-range electrostatics. PET-MAD's energies favour large dipoles more than r²SCAN's do, so it probably exaggerates differences between layers. The slab's free faces can set its gap. The melt's height is fixed by an assumed volume for each oxide, which the added thickness mostly repeats.", "note": "This is one small glass. Its step scatters from glass to glass by 0.6 to 1.2 V, depending on the layer, so only the mean of many is a prediction. A state's shares are as the DFT code divides it among the atoms, and another division would give other shares.", "zero_of_the_shifts": "The blank only adds HfO₂ to HfO₂, which should shift nothing, yet its vacuum step lies 0.26 ± 0.05 V from that of the stack with no layer, for an unknown cause. So the zero of these shifts is unsure by about that much, and those from the blank were mostly more negative than the measured ones.", "threshold_shift_of_all_cells_V": {"mean": -0.976, "standard_error": 0.083, "cells": 127, "mean_from_the_stack_with_no_layer": -0.716}, "r2SCAN": {"vacuum_step_hafnia_less_silica_eV": -1.237, "slab_gap_eV": 4.333, "highest_filled_state_shares": {"Si": 0.0, "O": 0.95, "Hf": 0.05, "Sr": 0.0, "La": 0.0}, "lowest_empty_state_shares": {"Si": 0.0, "O": 0.39, "Hf": 0.57, "Sr": 0.0, "La": 0.03}, "threshold_shift_V": -0.546, "largest_force_left_eV_per_angstrom": 0.102, "dopants": {"La": {"effective_coordination_number": 5.62, "oxygen_bond_angstrom": 2.449, "share_of_its_oxygens_on_Si": 0.57, "share_of_its_oxygens_on_Hf": 0.67}, "Sr": {"effective_coordination_number": 5.56, "oxygen_bond_angstrom": 2.538, "share_of_its_oxygens_on_Si": 0.53, "share_of_its_oxygens_on_Hf": 0.47}}, "Si_O_Si_bridges": 40, "oxygens_on_one_Si": 16, "O_O_bonds": 0}, "structure_from_the_learned_potentials": {"cell_angstrom": [10.5, 10.5, 30.0], "elements": "Si Si Si O O Si O Si O O O O O Si O Si O Si O O O Si O O Si O O O O O Si Si Si O Si Si O Si O O O O Si O Si O O O O O Si Si O O O Si Si O O O Si O O Si O O O O O O O O O O Hf O Hf Hf Hf O O Hf O O O O O O Hf Hf O Hf Hf O O Hf Hf O O Hf Hf Hf O O O Hf O Hf O Hf Hf O O O O O Hf O O Hf O O O O O O O O O O Hf O O O O O Hf O O Hf O O O Hf O O O Sr La La Sr O O Sr Sr La O O O La O O", "tags": "011111111000010101011101111100100011001111100111110000000001000010010111211122221121122112212122121221212111221211121122111121211211222121222221111111111111111111", "positions_angstrom": [[6.223, 4.49, 6.824], [5.879, 4.264, 9.944], [8.409, 2.721, 10.978], [5.182, 10.008, 13.03], [9.0, 7.8, 12.992], [1.18, 5.644, 11.022], [0.98, 5.035, 9.551], [9.492, 6.592, 16.705], [10.222, 5.752, 11.898], [4.187, 0.811, 6.173], [7.568, 8.087, 6.275], [6.368, 3.982, 8.352], [7.666, 4.291, 6.076], [4.343, 6.092, 14.538], [9.73, 7.758, 7.756], [5.442, 9.841, 11.5], [4.166, 2.169, 8.368], [9.779, 9.537, 16.294], [9.373, 4.705, 8.01], [8.772, 2.3, 12.476], [4.186, 2.194, 15.538], [2.878, 2.392, 14.575], [4.89, 8.663, 6.628], [2.15, 0.958, 14.786], [9.066, 7.034, 11.62], [5.492, 5.831, 9.996], [7.616, 6.793, 10.943], [6.445, 9.825, 18.45], [3.679, 10.112, 8.467], [10.27, 10.38, 7.484], [7.472, 0.13, 9.582], [9.988, 9.17, 8.498], [6.169, 7.696, 7.084], [6.127, 0.39, 8.649], [6.238, 7.237, 10.181], [3.709, 4.112, 12.188], [9.416, 6.224, 5.727], [9.2, 7.764, 6.221], [9.736, 3.444, 10.383], [2.193, 4.713, 11.875], [4.492, 5.084, 15.873], [9.904, 7.817, 10.481], [0.901, 8.501, 10.645], [8.571, 9.499, 9.175], [10.389, 3.931, 9.023], [2.83, 6.711, 14.702], [8.222, 1.518, 9.884], [7.132, 3.732, 10.831], [1.809, 7.156, 11.005], [7.017, 10.161, 11.099], [9.216, 4.729, 6.38], [3.746, 9.859, 6.847], [6.428, 7.874, 8.708], [5.076, 3.48, 6.218], [2.205, 9.547, 6.306], [0.645, 10.102, 6.15], [0.906, 2.618, 6.481], [0.977, 9.071, 9.118], [0.717, 1.18, 5.679], [4.556, 3.718, 10.831], [3.995, 2.358, 6.747], [5.842, 6.102, 6.786], [2.51, 2.918, 6.355], [4.596, 0.791, 9.13], [4.558, 0.508, 10.715], [0.59, 2.769, 8.101], [10.373, 3.712, 5.804], [0.892, 9.481, 11.884], [10.183, 8.895, 5.455], [8.139, 5.703, 16.745], [5.296, 8.288, 10.993], [4.463, 5.208, 13.145], [9.798, 4.639, 22.722], [4.32, 3.128, 20.345], [6.997, 0.797, 17.095], [4.311, 8.686, 20.048], [1.049, 0.504, 23.015], [6.298, 8.413, 24.112], [2.794, 3.166, 24.115], [6.298, 9.886, 22.723], [9.413, 4.104, 19.155], [9.238, 2.459, 20.28], [6.297, 1.914, 22.53], [1.219, 8.225, 20.074], [6.203, 10.082, 15.777], [4.546, 1.869, 24.488], [1.048, 1.874, 24.488], [6.171, 4.306, 18.393], [6.199, 1.979, 20.225], [9.798, 3.168, 24.115], [2.799, 9.889, 22.729], [10.02, 6.728, 20.114], [6.295, 3.165, 24.114], [2.869, 6.224, 18.79], [1.048, 7.122, 24.488], [9.801, 8.417, 24.116], [4.388, 10.051, 18.612], [2.798, 1.917, 22.529], [7.897, 0.817, 20.906], [4.547, 0.502, 23.014], [4.545, 5.751, 23.008], [8.245, 3.777, 17.532], [6.301, 7.163, 22.526], [4.428, 5.764, 20.861], [8.044, 1.87, 24.486], [0.247, 9.867, 19.415], [7.767, 2.052, 18.716], [2.74, 1.542, 20.446], [8.049, 7.12, 24.481], [1.047, 5.756, 23.012], [6.376, 5.331, 20.116], [1.044, 4.316, 24.541], [5.192, 1.555, 18.202], [1.518, 3.082, 20.183], [4.088, 8.864, 17.104], [4.546, 4.311, 24.536], [2.886, 4.46, 19.865], [1.239, 5.772, 20.856], [9.804, 1.919, 22.531], [2.798, 8.415, 24.114], [3.042, 3.716, 17.921], [2.55, 0.519, 18.699], [8.881, 0.34, 16.606], [7.371, 3.519, 20.72], [8.046, 4.312, 24.537], [8.179, 6.1, 20.845], [9.8, 9.889, 22.728], [4.638, 0.628, 20.8], [6.815, 2.737, 16.355], [6.297, 4.636, 22.722], [2.951, 7.389, 20.429], [10.22, 1.29, 18.977], [4.549, 7.118, 24.481], [2.796, 7.166, 22.528], [9.808, 7.168, 22.529], [1.142, 0.401, 20.973], [8.046, 5.751, 23.01], [0.493, 9.633, 17.393], [2.794, 4.639, 22.726], [8.047, 0.501, 23.015], [4.55, 9.559, 24.539], [8.046, 9.561, 24.54], [1.05, 9.565, 24.545], [4.918, 3.358, 17.013], [10.491, 6.176, 15.5], [3.386, 2.777, 13.064], [10.348, 6.48, 18.093], [6.967, 8.728, 20.543], [2.094, 5.588, 16.658], [0.935, 1.729, 16.965], [9.132, 10.296, 12.809], [9.264, 8.597, 19.762], [8.908, 8.138, 16.548], [0.865, 7.794, 13.739], [10.045, 3.97, 14.039], [4.117, 9.819, 14.917], [5.354, 7.319, 14.737], [10.339, 9.626, 14.82], [1.818, 3.512, 15.154], [6.307, 7.724, 16.863], [6.416, 6.924, 19.004], [9.744, 3.202, 16.368]]}, "structure_after_r2SCAN": {"cell_angstrom": [10.5, 10.5, 30.0], "elements": "Si Si Si O O Si O Si O O O O O Si O Si O Si O O O Si O O Si O O O O O Si Si Si O Si Si O Si O O O O Si O Si O O O O O Si Si O O O Si Si O O O Si O O Si O O O O O O O O O O Hf O Hf Hf Hf O O Hf O O O O O O Hf Hf O Hf Hf O O Hf Hf O O Hf Hf Hf O O O Hf O Hf O Hf Hf O O O O O Hf O O Hf O O O O O O O O O O Hf O O O O O Hf O O Hf O O O Hf O O O Sr La La Sr O O Sr Sr La O O O La O O", "tags": "011111111000010101011101111100100011001111100111110000000001000010010111211122221121122112212122121221212111221211121122111121211211222121222221111111111111111111", "positions_angstrom": [[6.223, 4.49, 6.824], [5.885, 4.243, 9.935], [8.412, 2.693, 10.962], [5.128, 9.963, 12.993], [9.013, 7.753, 12.969], [1.215, 5.623, 10.984], [1.002, 5.016, 9.517], [9.618, 6.461, 16.619], [10.264, 5.736, 11.856], [4.187, 0.811, 6.173], [7.568, 8.087, 6.275], [6.368, 3.982, 8.352], [7.666, 4.291, 6.076], [4.462, 5.998, 14.459], [9.73, 7.758, 7.756], [5.444, 9.822, 11.477], [4.166, 2.169, 8.368], [9.925, 9.407, 16.192], [9.373, 4.705, 8.01], [8.793, 2.248, 12.448], [4.284, 2.136, 15.388], [2.934, 2.321, 14.489], [4.89, 8.663, 6.628], [2.2, 0.902, 14.773], [9.082, 7.004, 11.592], [5.495, 5.808, 10.007], [7.641, 6.761, 10.899], [6.575, 9.688, 18.324], [3.679, 10.112, 8.467], [10.27, 10.38, 7.484], [7.471, 0.127, 9.578], [9.988, 9.17, 8.498], [6.169, 7.696, 7.084], [6.127, 0.39, 8.649], [6.248, 7.212, 10.172], [3.722, 4.038, 12.127], [9.416, 6.224, 5.727], [9.2, 7.764, 6.221], [9.73, 3.447, 10.38], [2.23, 4.699, 11.836], [4.607, 5.0, 15.799], [9.924, 7.799, 10.464], [0.922, 8.479, 10.628], [8.571, 9.499, 9.175], [10.389, 3.931, 9.023], [2.97, 6.67, 14.629], [8.235, 1.513, 9.849], [7.131, 3.699, 10.827], [1.84, 7.133, 10.952], [7.015, 10.162, 11.092], [9.216, 4.729, 6.38], [3.746, 9.859, 6.847], [6.428, 7.874, 8.708], [5.076, 3.48, 6.218], [2.205, 9.547, 6.306], [0.645, 10.102, 6.15], [0.906, 2.618, 6.481], [0.977, 9.071, 9.118], [0.717, 1.18, 5.679], [4.555, 3.661, 10.764], [3.995, 2.358, 6.747], [5.842, 6.102, 6.786], [2.51, 2.918, 6.355], [4.596, 0.791, 9.13], [4.556, 0.491, 10.705], [0.59, 2.769, 8.101], [10.373, 3.712, 5.804], [0.927, 9.438, 11.877], [10.183, 8.895, 5.455], [8.262, 5.574, 16.661], [5.309, 8.267, 10.977], [4.529, 5.087, 13.084], [9.94, 4.479, 22.604], [4.442, 2.973, 20.213], [7.102, 0.665, 16.952], [4.451, 8.535, 19.952], [1.192, 0.344, 22.897], [6.44, 8.252, 23.994], [2.936, 3.006, 23.997], [6.44, 9.726, 22.605], [9.528, 3.941, 19.034], [9.344, 2.297, 20.172], [6.44, 1.754, 22.412], [1.364, 8.059, 19.983], [6.24, 9.981, 15.668], [4.688, 1.709, 24.37], [1.19, 1.714, 24.37], [6.284, 4.143, 18.301], [6.321, 1.838, 20.09], [9.94, 3.008, 23.997], [2.942, 9.729, 22.611], [10.168, 6.593, 20.018], [6.437, 3.004, 23.996], [3.002, 6.073, 18.683], [1.19, 6.962, 24.37], [9.943, 8.257, 23.998], [4.531, 9.894, 18.516], [2.94, 1.756, 22.411], [8.019, 0.666, 20.786], [4.69, 0.342, 22.896], [4.688, 5.591, 22.89], [8.339, 3.636, 17.429], [6.443, 7.002, 22.408], [4.559, 5.608, 20.745], [8.186, 1.709, 24.368], [0.404, 9.709, 19.31], [7.881, 1.897, 18.59], [2.882, 1.383, 20.338], [8.191, 6.959, 24.363], [1.189, 5.596, 22.894], [6.514, 5.197, 20.0], [1.186, 4.156, 24.423], [5.296, 1.41, 18.057], [1.647, 2.903, 20.026], [4.211, 8.686, 17.034], [4.689, 4.15, 24.418], [3.004, 4.302, 19.738], [1.384, 5.6, 20.74], [9.946, 1.758, 22.413], [2.941, 8.255, 23.996], [3.131, 3.565, 17.785], [2.68, 0.346, 18.608], [8.977, 0.186, 16.44], [7.499, 3.367, 20.605], [8.188, 4.152, 24.419], [8.323, 5.952, 20.727], [9.942, 9.729, 22.61], [4.781, 0.473, 20.673], [6.919, 2.611, 16.23], [6.439, 4.476, 22.604], [3.102, 7.231, 20.321], [10.317, 1.108, 18.893], [4.692, 6.957, 24.363], [2.939, 7.006, 22.41], [9.951, 7.008, 22.411], [1.289, 0.243, 20.864], [8.189, 5.591, 22.892], [0.626, 9.516, 17.295], [2.937, 4.478, 22.608], [8.19, 0.341, 22.897], [4.692, 9.399, 24.421], [8.189, 9.401, 24.422], [1.192, 9.404, 24.427], [5.027, 3.232, 16.893], [10.595, 6.046, 15.397], [3.362, 2.684, 12.951], [10.493, 6.342, 17.991], [7.112, 8.585, 20.409], [2.212, 5.499, 16.555], [1.066, 1.68, 16.94], [9.197, 10.233, 12.819], [9.409, 8.448, 19.65], [9.05, 8.01, 16.467], [0.94, 7.618, 13.629], [10.105, 3.847, 13.975], [4.104, 9.684, 14.883], [5.522, 7.182, 14.608], [10.504, 9.454, 14.728], [1.905, 3.464, 15.068], [6.46, 7.604, 16.72], [6.548, 6.77, 18.883], [9.832, 3.054, 16.266]]}, "run_times": ["melt and quench of 2 cells with the learned potential PET-MAD, 64 runs (162 atoms): 2,197 to 5,242 s each on 4 vCPUs (AMD EPYC, Intel Xeon).", "r²SCAN relaxation, 128 runs (162 atoms): 117 to 1,333 s each on 16 vCPUs (AMD EPYC, Intel Xeon).", "HSE06 single point, 4 runs (162 atoms): 443 to 691 s each on 16 vCPUs (AMD EPYC)."]}